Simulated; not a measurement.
{"kind": "the pinning of a ferroelectric domain wall by a point defect", "material": "HfO₂", "phase": "the polar orthorhombic phase (Pca2₁), with its long axis a, its polar and spacer layers of oxygen stacked along b, and its polar axis c. Its non-polar parent is taken as the cubic fluorite", "condition": "on its own relaxed lattice", "wall": "180° wall on (010), with the tetragonal pattern reversed and the polar layers in register, which is locally Pbca", "domains": "B is A under the operation (a,b,−c) about a cation's site of the cubic fluorite. The tetragonal pattern is the oxygen columns' alternating shift along a.", "route": "As the wall moves, the threefold oxygens pass through the cations' plane, into the next tetrahedron along c. A layer that is half switched shears towards the monoclinic phase, and isn't counted as a form of this wall.", "defect": "Ti in place of Hf, neutral", "site": "at (0, 0, 0) of the non-polar parent's cell", "method": "Plane-wave PAW DFT at 0 K, with no applied field and no zero-point energy, in our DFT code, whose builds are named with the runs below. The main method is r²SCAN+rVV10, on whose forces the structures were relaxed. The periodic cell has 168 sites and two walls, and is 35 Å long. Its vectors are held at the clean cell's, midway through a step. The defect repeats every 7.3 Å along the wall, one to 53 Å², and every energy is for that area. One wall was put at 4 places, 5.0 Å apart. At each, the defect began on its own site, wherever the switching had carried that, and its diffusion wasn't searched. Deep in a domain the defect lies 11.3 Å or more from either wall. Each time DFT relaxed it, the learned potential PET-MAD then relaxed 11 shaken copies, and DFT tried the lowest other forms that it found, and those from the wall's other places, if any. PET-MAD also relaxed up to 10 starts each time with one nearby oxygen moved by about 1 Å. DFT tried up to three low forms from those, and any like forms from the other places, short of a hop, which lowered none of the structures. A wall's stated distance leaves out any slide or lean of under a fifth of a step. At its lowest place, the host's moves and any empty site count from a clean cell whose wall lies only about there, which can shift them by 0.1 Å or more. A climbing elastic band joins each place to the next. It began on the clean wall's path, and on another too where PET-MAD found a lower one from other orders of the moving rows. The values in r²SCAN, PBEsol, LDA and HSE06 are single points on the main method's structures, stretched to each one's own lattice, which tend to agree better than separate relaxations would. Our DFT code's energies are on a shifted 2×2×1 k-mesh, at a cutoff of 540 eV (510 in HSE06). Its search for lower electronic states was on for each of those points, which were closed shells, without spin.", "numerical_checks": "For 55 cases in AlN, GaN and ZnO, a cell of 1.5 or 2 times the area, with longer columns, changed 54 bindings by 0.012 eV on average (7% of their mean size, and 0.15 eV at most, though some under 0.04 eV rose by half or more), and one by 0.22 eV, or 46% (GaN's N vacancy with a charge of +3, which took another form in the wider cell). But the barrier through the defect, less the clean wall's, fell in 46 of the 47 that have one, on average by about 100% of its mean size, and in nine enough to change its sign. For three defects in PbTiO₃, at 2.25 times the area, those two changes were 27% and 87%. For six at HfO₂'s Pbca wall, at twice the area, they were 7% and 104%, and for a charged vacancy the second changed sign. At another of HfO₂'s (010) walls three bindings fell by 8 to 38%, most for a charged vacancy that had held the wall partway through a step. So barriers, and such bindings, hold only for the cell that is named. Other walls of fluorites, and the niobates, hadn't been compared so. In 16 cases VASP's bindings on the same structures differed by 4% on average. Three times as many shaken copies changed none of 15 defects in AlN, HfO₂ and PbTiO₃ by over 1 meV, but shakes can miss a lower form altogether. Only fluorites can have had such starts, and the method says if they did. ", "series": ["The 180° wall on (010), with the tetragonal pattern reversed and the polar layers in register, which is locally Pbca, moving so that the threefold oxygens pass through the cations' plane, into the next tetrahedron along c, in HfO₂, on its own relaxed lattice, with a defect at (0, 0, 0) of the non-polar parent's cell, in a supercell of 168 sites, changing the defect", "The 180° wall on (010), with the tetragonal pattern reversed and the polar layers in register, which is locally Pbca, moving so that the threefold oxygens pass through the cations' plane, into the next tetrahedron along c, in HfO₂, with Ti in place of Hf, neutral, at (0, 0, 0) of the non-polar parent's cell, changing the cell's width", "The 180° wall on (010), with the tetragonal pattern reversed and the polar layers in register, which is locally Pbca, moving so that the threefold oxygens pass through the cations' plane, into the next tetrahedron along c, with Ti in place of a cation, neutral, at (0, 0, 0) of the non-polar parent's cell, in a supercell of 168 sites, changing the crystal"], "lab_check": "No measured wall energy, barrier or binding energy was found for HfO₂ or ZrO₂, so these values are unchecked. Of the first twelve 180° walls calculated in Hf₀.₅Zr₀.₅O₂, the main method's lowest is the one that is locally Pbca, which is the one that has been imaged (PMC8814215). That is a weak test, since earlier calculations agree. A preprint's line scans find more La at two of HfO₂'s walls than in the domains (arXiv:2603.15041), and our mark, set beforehand, was that La paired with a vacancy binds by over 0.05 eV at more than half of the walls. It does so at four of the six that were calculated, one of them by only 0.07 eV, and the other two give no binding, since the vacancy hops. That too is weak, as it tests only a sign, and our rule for telling a hop was settled after those runs.", "frame": "The wall lies in the xy plane, with the domain A above it and B below, and a step moves it upwards, so that B grows. From the non-polar parent, A's cations are shifted against its anions towards +x, and B's towards −x, and at a 90° wall both towards +z as well. A row is a line of atoms along x.", "meanings": "The binding energy is how far the lowest of the wall's places lies below the defect deep in the domain that it prefers. It's about zero or negative for a defect that repels the wall. The highest climb is the largest rise from any place to a later one as the wall passes, where steps beyond those calculated are taken to have the clean barrier.", "binding_energy_eV": {"r²SCAN+rVV10": -0.002, "r²SCAN": -0.003, "PBEsol": -0.001, "LDA": 0.007, "HSE06": -0.003}, "energy_deep_in_B_less_that_deep_in_A_eV": {"r²SCAN+rVV10": 0.0, "r²SCAN": 0.0, "PBEsol": 0.0, "LDA": 0.0, "HSE06": 0.0}, "clean_wall's_barrier_eV": {"r²SCAN+rVV10": 0.826, "r²SCAN": 0.856, "PBEsol": 0.806, "LDA": 0.84, "HSE06": 0.93}, "barrier_of_the_step_through_the_defect_upwards_and_downwards_eV": {"r²SCAN+rVV10": [0.721, 0.736], "r²SCAN": [0.752, 0.757], "PBEsol": [0.694, 0.713], "LDA": [0.718, 0.749], "HSE06": [0.82, 0.814]}, "highest_climb_to_pass_the_defect_upwards_and_downwards_eV": {"r²SCAN+rVV10": [0.875, 0.874], "r²SCAN": [0.907, 0.907], "PBEsol": [0.85, 0.85], "LDA": [0.881, 0.888], "HSE06": [0.985, 0.986]}, "agreement": "Every method puts the defect's binding energy to the wall within 0.02 of zero. The methods agree on the sign of the barrier of the step through the defect, as the mean of its two directions, less the clean wall's, and span 13% of the largest value. The methods agree on the sign of the highest climb to pass the defect, in the harder direction, less the clean wall's barrier, and span 20% of the largest value.", "as_the_wall_passes": {"states": ["defect deep in A", "wall 8.8 Å below the defect", "top of band 1", "wall 3.8 Å below the defect", "top of band 2", "wall 1.2 Å above the defect", "top of band 3", "wall 6.3 Å above the defect", "defect deep in B"], "energies_eV": {"r²SCAN+rVV10": [0.0, 0.003, 0.875, 0.03, 0.751, 0.014, 0.833, 0.002, 0.0], "r²SCAN": [0.0, 0.003, 0.907, 0.033, 0.785, 0.027, 0.877, 0.003, 0.0], "PBEsol": [0.0, 0.003, 0.85, 0.028, 0.722, 0.009, 0.808, 0.001, 0.0], "LDA": [0.0, 0.003, 0.881, 0.024, 0.742, -0.007, 0.823, -0.001, 0.0], "HSE06": [0.0, 0.003, 0.985, 0.036, 0.855, 0.041, 0.963, 0.005, 0.0]}}, "in_r²SCAN+rVV10": {"clean_wall_energy_mJ_per_m2": -39, "single_domain": {"lattice_Å": {"a": 5.231, "b": 5.018, "c": 5.043}, "change_of_polarisation_as_the_wall_passes_by_Berry_phases_µC_per_cm2": 136.1}, "deep_in_A": {"Ti in place of Hf": {"distances_to_the_nearest_counter_ions_Å": [1.87, 2.03, 2.04, 2.04, 2.06, 2.2, 2.3, 3.3], "Bader_charge": 2.36}, "furthest_move_of_a_host_atom": "O, by 0.15 Å"}, "deep_in_B": {"Ti in place of Hf": {"distances_to_the_nearest_counter_ions_Å": [1.88, 2.03, 2.04, 2.04, 2.06, 2.2, 2.3, 3.3], "Bader_charge": 2.36}, "furthest_move_of_a_host_atom": "O, by 0.15 Å"}, "at_the_lowest_of_the_wall's_places": {"Ti in place of Hf": {"distances_to_the_nearest_counter_ions_Å": [1.88, 2.04, 2.04, 2.04, 2.07, 2.2, 2.28, 3.31], "Bader_charge": 2.36}, "furthest_move_of_a_host_atom": "O, by 0.14 Å"}}, "from_the_last_filled_level_to_the_first_empty_one_on_the_k-mesh_deep_in_A_deep_in_B_and_at_the_lowest_place_eV": {"r²SCAN+rVV10": [3.5, 3.5, 3.53], "HSE06": [4.75, 4.75, 4.78], "with_the_walls_and_no_defect": {"r²SCAN+rVV10": 5.1, "HSE06": 6.25}}, "structure_in_r²SCAN+rVV10": {"about": "The atoms within 3.9 Å of the defect at the lowest of the wall's places, in Å from it.", "atoms": ["Ti 0.000 0.000 0.000", "O -0.641 -0.850 -1.544", "O 1.750 0.471 -0.932", "O -0.660 1.695 -0.922", "O 1.185 -1.377 0.931", "O -1.244 0.979 1.336", "O 1.227 1.182 1.392", "O -1.301 -1.593 0.986", "O 1.867 -2.151 -1.688", "Hf 2.482 2.245 0.050", "Hf -2.522 2.233 0.030", "Hf 2.468 -0.366 2.333", "O -3.255 0.498 -0.956", "Hf -2.523 -0.374 2.335", "Hf -0.023 2.584 2.346", "O -0.690 -0.869 3.319", "Hf -0.031 -2.616 2.331", "Hf 2.517 -0.360 -2.624", "Hf -2.521 -0.355 -2.625", "Hf 0.005 2.586 -2.629", "O -0.740 -3.516 -0.958", "Hf 0.019 -2.648 -2.612"]}, "run_times": ["r²SCAN+rVV10 relaxation of the unit cell in our DFT code, with starts or steps proposed by the learned potential PET-MAD, and its Berry phases (12 atoms): 73 s on 8 vCPUs (AMD EPYC).", "r²SCAN+rVV10 relaxations and elastic bands of a clean wall in our DFT code, with starts or steps proposed by the learned potential PET-MAD (84 atoms): 2,595 s on 8 vCPUs (AMD EPYC).", "r²SCAN+rVV10 single points in our DFT code, with a search for lower electronic states, 2 runs (84 to 168 atoms): 558 to 1,245 s each on 8 vCPUs (AMD EPYC).", "r²SCAN+rVV10 relaxations and elastic bands of the clean wall in the defect's cell, in our DFT code, with starts or steps proposed by the learned potential PET-MAD (168 atoms): 2,444 s on 16 vCPUs (AMD EPYC).", "r²SCAN+rVV10 relaxations of the defect with the wall at one place, in our DFT code, with starts or steps proposed by the learned potential PET-MAD, 6 runs (168 atoms): 163 to 850 s each on 16 vCPUs (AMD EPYC, Intel Xeon).", "r²SCAN+rVV10 relaxations in our DFT code, where the defect's forms at the wall's places differed, from each other's: 8 s on 16 vCPUs (Intel Xeon).", "a search by the learned potential PET-MAD for forms of the defect with one anion moved far, and r²SCAN+rVV10 relaxations in our DFT code of any low ones, 6 runs: 48 to 150 s each on 16 vCPUs (AMD EPYC, Intel Xeon, Intel Xeon 6975P-C).", "r²SCAN+rVV10 elastic bands of one step of the wall, in our DFT code, with starts or steps proposed by the learned potential PET-MAD, 3 runs (168 atoms): 1,873 to 2,523 s each on 16 vCPUs (AMD EPYC 9755, Intel Xeon).", "r²SCAN relaxation of the unit cell in our DFT code, with starts or steps proposed by the learned potential PET-MAD, and its Berry phases (12 atoms): 61 s on 8 vCPUs (AMD EPYC).", "r²SCAN single points in our DFT code, with a search for lower electronic states (168 atoms): 1,211 s on 8 vCPUs (AMD EPYC).", "PBEsol relaxation of the unit cell in our DFT code, with starts or steps proposed by the learned potential PET-MAD, and its Berry phases (12 atoms): 63 s on 8 vCPUs (AMD EPYC).", "PBEsol single points in our DFT code, with a search for lower electronic states (168 atoms): 417 s on 8 vCPUs (AMD EPYC).", "LDA relaxation of the unit cell in our DFT code, with starts or steps proposed by the learned potential PET-MAD, and its Berry phases (12 atoms): 55 s on 8 vCPUs (AMD EPYC).", "LDA single points in our DFT code, with a search for lower electronic states (168 atoms): 275 s on 8 vCPUs (AMD EPYC).", "HSE06 relaxation of the unit cell in our DFT code, with starts or steps proposed by the learned potential PET-MAD (12 atoms): 63 s on 8 vCPUs (AMD EPYC).", "HSE06 single points in our DFT code, with a search for lower electronic states (168 atoms): 107 s on one H200.", "r²SCAN+rVV10 single points in our DFT code, with a search for lower electronic states (168 atoms): 3,176 s on 16 vCPUs (Intel Xeon).", "r²SCAN single points in our DFT code, with a search for lower electronic states (168 atoms): 2,901 s on 16 vCPUs (Intel Xeon).", "PBEsol single points in our DFT code, with a search for lower electronic states (168 atoms): 515 s on 16 vCPUs (Intel Xeon).", "LDA single points in our DFT code, with a search for lower electronic states (168 atoms): 1,455 s on 16 vCPUs (Intel Xeon).", "HSE06 single points in our DFT code, with a search for lower electronic states (168 atoms): 196 s on one H100."]}